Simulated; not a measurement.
{"formula": "CsK2CoO2", "space_group": "I4/mmm", "property": "electric field gradients and quadrupole couplings", "method": {"name": "r²SCAN", "program": "dft", "known_error": "In our tests on 74 crystals, none a known magnet or with a U, 83 quadrupole couplings lay typically 10% from the measured ones, but small ones can be far off, and in four salts with nearly degenerate d orbitals Fe's Mössbauer splittings were mostly 1.6 to 3 times too large."}, "notes": ["The gradients are for atoms at rest. Vzz is the tensor's principal value of largest size. A coupling is the size of eQVzz/h, for the isotope's tabulated quadrupole moment Q (Stone, IAEA, INDC(NDS)-0833, 2021).", "The gradients are those of the magnetic state, whose order, uneven filling of the orbitals or slight distortion can give a site a gradient or an asymmetry that the structure's symmetry forbids. Where it makes a site's atoms differ, the largest is given. An NQR line leaves out the hyperfine field of that order, which would split it.", "The remaining notes are on the crystal's structure and ground state.", "r²SCAN can choose the wrong magnetic order, or give one to a crystal that really has none."], "caution": "The crystal's structure or ground state is in some doubt; see the notes after the results.", "values": {"sites": {"Cs": {"Vzz_1e21_V_per_m2": -6.17, "asymmetry": 0.0, "isotope": "133Cs", "quadrupole_coupling_size_MHz": 0.512, "highest_NQR_line_MHz": 0.11}, "K": {"Vzz_1e21_V_per_m2": 4.21, "asymmetry": 0.0, "isotope": "39K", "quadrupole_coupling_size_MHz": 6.13, "highest_NQR_line_MHz": 3.07}, "Co": {"Vzz_1e21_V_per_m2": 4.69, "asymmetry": 0.0, "Vzz_axis": "along c (towards a neighbouring O)", "isotope": "59Co", "quadrupole_coupling_size_MHz": 47.6, "highest_NQR_line_MHz": 10.2}, "O": {"Vzz_1e21_V_per_m2": 0.53, "asymmetry": 0.0, "isotope": "17O", "quadrupole_coupling_size_MHz": 0.329, "highest_NQR_line_MHz": 0.099}}}, "structure": {"cell": {"a": 5.261, "c": 9.741}, "sites": [["Cs", "2a", 0, 0, 0], ["K", "4d", 0, 0.5, 0.25], ["Co", "2b", 0, 0, 0.5], ["O", "4e", 0, 0, 0.3212]], "relaxed_in": "r²SCAN", "starting_structure": "a calculated one from the Materials Project"}, "ground_state": {"method": "r²SCAN", "program": "dft", "energy_above_hull_meV_per_atom": 0, "magnetic_order": "antiferromagnetic"}, "notes_on_the_results": {"notes": ["By Löwdin's projections, Co's d orbitals hold 7.56 electrons, and dxy + dx²−y² − (dxz + dyz)/2 − dz² is +1.23, with z along the axis of Vzz. These counts move charge from anions to cations, so they compare only between sites with like neighbours, and to about 0.03 electron. A positive imbalance makes Vzz more positive, but uneven p orbitals, which aren't counted, often outweigh it.", "The remaining notes are on the crystal's structure and ground state.", "In rougher runs, whose k-points may differ, another magnetic order has nearly the lowest one's energy, and a gap in r²SCAN that is about 0.3 eV narrower.", "Without a U, the gap in r²SCAN of a compound with moments on an open d shell can be several times too narrow."]}, "run_times": {"this_property": ["r²SCAN single point with electric field gradients (12 atoms, 144 k-points, spin-polarised): 57 s on 4 vCPUs (Intel Xeon).", "r²SCAN single point (12 atoms, 144 k-points, spin-polarised): 54 s on 4 vCPUs (AMD EPYC).", "Together these used 7.4 vCPU-minutes."]}}